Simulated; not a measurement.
{"formula": "Pu3F8", "space_group": "Pm-3m", "property": "relaxed structure and formation energy", "method": {"name": "r²SCAN", "program": "dft", "known_error": "On compounds of Pa to Cm in our tests, with or without rVV10, it missed over 50 measured formation enthalpies by 0.07 to 0.08 eV per atom and 147 volumes by 2.2% on average."}, "notes": ["A learned potential took the relaxation's first steps, and DFT finished it. No distortion of lower symmetry was looked for, except any that an order of spins or orbitals brings, so the crystal may be unstable against one.", "The values with spin–orbit coupling rest on a further run, with no atom moved and the spins started along c. All the others leave it out. With Pa to Cm we haven't tested the coupling's effect on the formation energy against measurement, and it can differ much between functionals and between programs.", "The hull is built from a list of measured and predicted phases of these elements, in the same method. Most of those were relaxed by a learned potential and then loosely by DFT, which in a few left the potential's cell as it was.", "In our tests the cohesive energies of Th to Cm missed by up to 1 eV per atom.", "The density takes Pu's mass number as 244.", "The states at the Fermi level are averaged over about 0.1 eV.", "Our list of phases has no other structure of this formula, so none was compared.", "A partly filled 5f shell has several states in r²SCAN, and a calculation can end in one that is up to 0.1 eV per atom above the lowest, with another gap and another ranking of the magnetic orders. In our tests, r²SCAN's volumes for metals with moments on plutonium ran from 6% too small to 10% too large.", "The moments on plutonium are the spins alone, without the orbital moment, which opposes the spin and is usually as large or larger. The real moments on plutonium, and their order, may be quite different, and in many such metals they vanish. With five 5f electrons plutonium's real moment is about 1 μB at most, and with six it is zero, so a larger spin here doesn't mean a larger real moment.", "Plutonium has no stable isotope, so this crystal is radioactive.", "DFT can miss strong correlation in the 5f bands of plutonium, so the real states at the Fermi level may be quite different.", "Without a U, r²SCAN can turn an insulating oxide or halide with moments into a metal.", "r²SCAN can give a metal moments that are too large, or that the real one lacks, and can choose the wrong order."], "structure": {"cell": {"a": 5.73}, "sites": [["Pu", "3c", 0, 0.5, 0.5], ["F", "8g", 0.2637, 0.2637, 0.2637]], "relaxed_in": "r²SCAN", "before_relaxation": {"source": "a calculated one from the Alexandria database", "space_group": "Pm-3m", "cell": {"a": 5.75}, "sites": [["Pu", "3c", 0, 0.5, 0.5], ["F", "8g", 0.2629, 0.2629, 0.2629]]}}, "values": {"formation_energy_eV_per_atom": -3.996, "energy_above_hull_meV_per_atom": 71, "cohesive_energy_eV_per_atom": 5.52, "band_gap_eV": 0.0, "states_at_fermi_level_per_eV_per_atom": 0.76, "unenhanced_sommerfeld_coefficient_mJ_per_K2_per_mol_of_atoms": 1.8, "density_g_per_cm3": 7.81, "volume_Å3_per_atom": 17.1, "magnetic_order": "ferromagnetic", "kind_of_order_is_decided_in_this_method": true, "net_moment_μB_per_formula_unit": 16.0, "formation_energy_with_spin_orbit_eV_per_atom": -3.934, "band_gap_with_spin_orbit_eV": 0.0, "states_at_fermi_level_with_spin_orbit_per_eV_per_atom": 0.78, "dimensions_of_bonding": 3, "is_polar": false, "nearest_neighbours_Å": {"Pu–F": 2.44}, "neighbours": {"Pu": "8 F at 2.44 Å [PuF₈ cube]", "F": "3 Pu at 2.44 Å"}, "lowest_mixture_of_other_formulas": [{"formula": "PuF3", "space_group": "P6_3cm", "share_of_atoms": 0.97, "formation_energy_eV_per_atom": -4.194, "structure_is_by_analogy": true}, {"formula": "Pu", "space_group": "C2/m", "share_of_atoms": 0.03, "formation_energy_eV_per_atom": -0.025, "lies_below_the_elements_reference": true, "structure_is_from": "the Materials Project"}], "energy_above_that_mixture_meV_per_atom": 71}, "notes_on_the_results": {"notes": ["Through its 8 F, Pu shares edges with 8 Pu.", "The formation energy is relative to distorted δ-Pu (not its usual form, antiferromagnetic in r²SCAN, unlike the real metal) and F₂ molecules.", "The relaxed crystal is itself among the listed phases, one from Alexandria.", "A distortion to a lower symmetry strains the crystal by up to 1.3% and shifts atoms by up to 0.05 Å, which is averaged out in the structure that is given. Before that averaging, Pu has 8 F (2 at 2.41, 2 at 2.44 and 4 at 2.45 Å)."]}, "run_times": {"relaxation_and_ground_state": ["The learned potential PET-OMat, first guess at the structure, which DFT may not use (11 atoms): 6 s on 4 vCPUs (AMD EPYC).", "r²SCAN single point, 19 runs (spin-polarised): from 10 s (11 atoms, 54 k-points) to 2.4 min (22 atoms, 4×4×4 k-mesh, light settings) on 4 vCPUs, summing to 16 min.", "r²SCAN single point, 3 runs (22 atoms, spin-polarised): from 30 s (4×4×4 k-mesh, light settings) to 80 s (6×6×6 k-mesh) on 16 vCPUs, summing to 2.5 min.", "r²SCAN relaxation, 4 runs (spin-polarised): from 33 s (11 atoms, 256 k-points, 4 steps) to 95 s (11 atoms, 256 k-points, 9 steps) on 16 vCPUs, summing to 3.8 min.", "r²SCAN single point with band energies, 2 runs (11 atoms, 500 k-points, spin-polarised): 28 s (bands at 3 k-points) and 59 s (bands at 125 k-points) on 16 vCPUs.", "r²SCAN single point with density of states (11 atoms, 108 k-points, 864-point k-mesh for the density of states, spin-polarised): 15 s on 16 vCPUs (AMD EPYC).", "r²SCAN+SOC single point with density of states (11 atoms, 108 k-points, 864-point k-mesh for the density of states): 3.5 min on 16 vCPUs (AMD EPYC).", "Together these used 4.1 vCPU-hours."]}}